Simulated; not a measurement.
{"formula": "AgZn5Al6", "space_group": "Cmmm", "property": "electric field gradients and quadrupole couplings", "method": {"name": "r²SCAN", "program": "dft", "known_error": "In our tests on 74 crystals, 83 quadrupole couplings of various elements lay typically 10% from the measured ones, and within 25% four times in five, though small ones can be far off."}, "notes": ["The gradients are for atoms at rest. Vzz is the tensor's principal value of largest size. A coupling is the size of eQVzz/h, for the isotope's tabulated quadrupole moment Q (Stone, IAEA, INDC(NDS)-0833, 2021). A site's number counts its element's sites in the structure's order."], "caution": "Some of these results are doubtful; see the notes after them.", "values": {"sites": {"Ag": {"Vzz_1e21_V_per_m2": null}, "Zn1": {"Vzz_1e21_V_per_m2": null}, "Zn2": {"Vzz_1e21_V_per_m2": -1.01, "asymmetry": 0.23, "isotope": "67Zn", "quadrupole_coupling_size_MHz": 2.98, "highest_NQR_line_MHz": 0.884}, "Zn3": {"Vzz_1e21_V_per_m2": -0.89, "asymmetry": 0.38, "isotope": "67Zn", "quadrupole_coupling_size_MHz": 2.61, "highest_NQR_line_MHz": 0.764}, "Al1": {"Vzz_1e21_V_per_m2": 0.46, "asymmetry": 0.1, "Vzz_axis": "along c", "isotope": "27Al", "quadrupole_coupling_size_MHz": 1.62, "highest_NQR_line_MHz": 0.484}, "Al2": {"Vzz_1e21_V_per_m2": 0.53, "asymmetry": 0.1, "Vzz_axis": "along c", "isotope": "27Al", "quadrupole_coupling_size_MHz": 1.87, "highest_NQR_line_MHz": 0.559}}}, "structure": {"cell": {"a": 3.98, "b": 11.969, "c": 7.845}, "sites": [["Ag", "2a", 0, 0, 0], ["Zn", "2d", 0, 0, 0.5], ["Zn", "4i", 0, 0.3313, 0], ["Zn", "4j", 0, 0.3338, 0.5], ["Al", "4l", 0, 0.5, 0.2538], ["Al", "8n", 0, 0.1677, 0.2501]], "relaxed_in": "r²SCAN", "starting_structure": "a calculated one from the Alexandria database"}, "ground_state": {"method": "r²SCAN", "program": "dft", "energy_above_hull_meV_per_atom": 63, "magnetic_order": "none"}, "notes_on_the_results": {"notes": ["In 10²¹ V/m², Vzz comes out as +0.91 (asymmetry 0.85) at Ag and +0.51 (asymmetry 0.98) at Zn1. That isn't given as a value, since it changes much with the k-points.", "At Al1, a coarser mesh of k-points changes the gradient by 14%.", "At Al2, a coarser mesh of k-points changes the gradient by 8%.", "By Löwdin's projections, Al1's p orbital along the axis of Vzz holds 0.97 electrons, and the two across it 0.83 each on average; Al2's p orbital along the axis of Vzz holds 1.00 electrons, and the two across it 0.84 each on average. These counts move charge from anions to cations, so they compare only between sites with like neighbours, and to about 0.03 electron. In our tests an imbalance of under 0.2 electron followed the gradient poorly.", "At Zn2 and Zn3, a coarser mesh of k-points may change the gradient by up to a quarter, or by 0.04 × 10²¹ V/m² where it is small.", "Where the asymmetry is near 1, Vzz's sign and axis say little.", "The remaining notes are on the crystal's structure and ground state.", "The crystal's relaxation began in space group C2/m with 12 atoms in the primitive cell, and ended within 0.03 Å of the higher symmetry of space group Cmmm."]}, "run_times": {"this_property": ["r²SCAN single point with electric field gradients, 2 runs (12 atoms): 8 s (540 k-points) and 14 s (1,120 k-points) on 16 vCPUs (AMD EPYC).", "r²SCAN single point (12 atoms, 540 k-points): 13 s on 16 vCPUs (AMD EPYC).", "Together these used 9.3 vCPU-minutes."]}}